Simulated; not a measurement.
{"formula": "CsK2CrO4", "space_group": "I-42m", "property": "relaxed structure and formation energy", "method": {"name": "r²SCAN+U (U = 1 eV on Cr)", "program": "dft", "known_error": "On oxides and halides with a U in our tests, it missed measured formation enthalpies by 0.03 eV per atom and volumes by 1% on average. Its competing phases and elements may have used any of our builds. Put on one zero, their energies agreed within 0.13 meV per atom in nine of ten, but about one magnetic run in fifty ended in another state."}, "notes": ["A learned potential took the relaxation's first steps, and DFT finished it. No distortion of lower symmetry was looked for, except any that an order of spins or orbitals brings, so the crystal may be unstable against one.", "The hull is built from a list of measured and predicted phases of these elements, in the same method. Most of those were relaxed by a learned potential and then loosely by DFT, which in a few left the potential's cell as it was.", "The energies of the metals with a U, and of O₂, F₂ and Cl₂, each have a shift that is fitted to measured formation enthalpies.", "The formation energy is relative to bcc Cs, bcc K, Cr's fitted energy and O₂'s fitted energy.", "Our list of phases has no other structure of this formula, so none was compared.", "r²SCAN+U can choose the wrong magnetic order, or give one to a crystal that really has none."], "caution": "Some of these results are doubtful; see the notes after them.", "values": {"formation_energy_eV_per_atom": -1.967, "energy_above_hull_meV_per_atom": 29, "band_gap_eV": 0.51, "gap_is_direct": false, "least_direct_gap_eV": 0.76, "density_g_per_cm3": 3.44, "volume_Å3_per_atom": 19.72, "magnetic_order": "ferromagnetic", "kind_of_order_is_decided_in_this_method": false, "net_moment_μB_per_formula_unit": 1.0, "dimensions_of_bonding": 3, "is_polar": false, "nearest_neighbours_Å": {"Cr–O": 1.71, "K–O": 2.61, "Cs–O": 3.22}, "neighbours": {"Cs": "8 O (4 at 3.22 and 4 at 3.26 Å)", "K": "4 O at 2.61 Å [KO₄, with angles of 98 and 135°]", "Cr": "4 O at 1.71 Å [CrO₄ tetrahedron, angles 107 to 114°]", "O": "1 Cr at 1.71 Å, 2 K at 2.61 Å and 2 Cs at 3.22 and 3.26 Å"}, "shortest_distances_of_other_pairs_Å": {"Cs–K": 3.73, "K–Cr": 3.73, "Cs–Cr": 3.86, "K–K": 3.86}, "lowest_mixture_of_other_formulas": [{"formula": "K3CrO4", "space_group": "Pnma", "share_of_atoms": 0.667, "formation_energy_eV_per_atom": -2.002, "structure_is_from": "Alexandria"}, {"formula": "Cs3CrO4", "space_group": "Pnma", "share_of_atoms": 0.333, "formation_energy_eV_per_atom": -1.981, "structure_is_by_analogy": true}], "energy_above_that_mixture_meV_per_atom": 29}, "structure": {"cell": {"a": 6.396, "c": 7.712}, "sites": [["Cs", "2a", 0, 0, 0], ["K", "4d", 0, 0.5, 0.25], ["Cr", "2b", 0, 0, 0.5], ["O", "8i", 0.1585, 0.1585, 0.38]], "relaxed_in": "r²SCAN+U (U = 1 eV on Cr)", "before_relaxation": {"source": "a calculated one, made by putting other elements into a structure from the Materials Project or the Crystallography Open Database and relaxing it with the learned potential PET-OMat", "space_group": "I-42m", "cell": {"a": 6.481, "c": 7.936}, "sites": [["Cs", "2a", 0, 0, 0], ["K", "4d", 0, 0.5, 0.25], ["Cr", "2b", 0, 0, 0.5], ["O", "8i", 0.157, 0.157, 0.3781]]}}, "notes_on_the_results": {"notes": ["Another state ties with parallel spins, which are shown by convention.", "The lowest orders that were compared lie within 1 meV per magnetic atom of each other, so in this method the crystal would order only below about 10 K, if at all, unless other pairs of spins couple more strongly.", "The relaxed crystal is itself among the listed phases, one from Alexandria.", "The magnetic order is undecided, since the lowest states are too close to rank with confidence.", "The gap depends on the order: in r²SCAN+U and on the same k-points, another state, with opposed spins and no net moment, has a gap that is 0.17 eV wider.", "Occupations of the d shells' natural orbitals, out of 1 for each spin, with U = 1 eV on Cr: Cr, majority 0.96, 0.44, 0.42, 0.39 × 2 and minority 0.39, 0.37 × 2, 0.33, 0.27.", "The electrons with a U may settle in several states, and this is the lowest that a search found in this cell.", "The band gap is indirect, from the zone-boundary point k = (0.5, 0, 0.5) to the zone-boundary point k = (0, 0, 1). Both edges of the gap belong to the majority spin. The least direct gap within one spin lies at the zone-boundary point k = (0.5, 0, 0.5). Here k is in the reciprocal axes of the conventional cell.", "In our tests on oxides of tetravalent or pentavalent Cr, so narrow a gap in r²SCAN with a U was typically a quarter of HSE06's. So it may be several times too narrow, though the only one that we could set against measurement was too wide."]}, "run_times": {"relaxation_and_ground_state": ["r²SCAN+U single point, 7 runs (spin-polarised): from 5 s (8 atoms, 32 k-points, light settings) to 72 s (16 atoms, 128 k-points) on 4 vCPUs, summing to 2.3 min.", "r²SCAN+U single point (16 atoms, 64 k-points, spin-polarised, light settings): 9 s on 16 vCPUs (AMD EPYC).", "r²SCAN+U search for the lowest filling of the orbitals, 2 runs (8 atoms, 16 k-points, spin-polarised, light settings): 5 to 49 s each on 4 vCPUs (Intel Xeon).", "r²SCAN+U relaxation (8 atoms, 5×5×5 k-mesh, spin-polarised, 6 steps): 52 s on 4 vCPUs (Intel Xeon Platinum 8259CL).", "r²SCAN+U single point, 4 runs (light settings): from 9 s (8 atoms, 5×5×5 k-mesh) to 33 s (16 atoms, 64 k-points, spin-polarised) on 4 vCPUs (Intel Xeon), summing to 90 s.", "r²SCAN+U single point with band energies, 3 runs (8 atoms, 256 k-points, spin-polarised): from 31 s (bands at 27 k-points) to 45 s (bands at 10 k-points) on 4 vCPUs (Intel Xeon), summing to 1.9 min.", "Together these used 33 vCPU-minutes."]}}